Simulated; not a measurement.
{"formula": "LiCr(PO4)(OH)", "space_group": "P-1", "property": "refractive index and optical absorption", "method": {"name": "r²SCAN+U by independent particles, moved to HSE06's gap, without excitons, local fields, phonons or spin–orbit coupling", "program": "dft", "known_error": "We have no test on magnets, and in our tests on 54 other crystals with direct gaps over 1.2 eV, it missed the refractive index measured below the gap by 3% on average."}, "notes": ["In a magnet one shift for all transitions is crude, and those within an ion's own shell, which colour many such crystals, are missing.", "The onsets share the error of HSE06's gap. In our tests on 44 magnetic insulators of 3d metals, HSE06 missed the measured gap, mostly an edge of absorption, by 0.7 eV on average, and was usually too wide.", "Coordinates of k are in the reciprocal axes of the conventional cell.", "The remaining notes are on the crystal's structure and ground state.", "In our tests on oxides, the gap in r²SCAN with a U missed measured ones by 0.5 eV on average, and was about as often too wide as too narrow.", "r²SCAN+U can choose the wrong magnetic order, or give one to a crystal that really has none."], "caution": "The crystal's structure or ground state is in some doubt; see the notes after the results.", "values": {"refractive_index_at_long_wavelengths": 1.75, "electronic_permittivity": 3.05, "refractive_index_at_589_nm": 1.77, "refractive_index_at_589_nm_by_polarisation": {"at 38° from b": 1.76, "at 8° from c": 1.76, "at 49° from a": 1.78}, "birefringence_at_long_wavelengths": 0.027, "birefringence_at_589_nm": 0.028, "abbe_number": 46, "onset_of_direct_absorption_at_1_per_μm_eV": 5.07, "onset_above_band_gap_eV": 0.28, "onset_of_direct_absorption_at_10_per_μm_eV": 5.46, "direct_absorption_at_589_nm_per_μm": 0, "efficiency_of_an_ideal_solar_cell_0.5_μm_thick_by_direct_absorption_percent": 0.0}, "structure": {"cell": {"a": 5.085, "b": 5.311, "c": 7.214, "alpha": 106.65, "beta": 109.19, "gamma": 97.69}, "sites": [["Li", "2i", 0.2549, 0.6066, 0.1767], ["Cr", "1a", 0, 0, 0], ["Cr", "1b", 0, 0, 0.5], ["H", "2i", 0.3553, 0.0694, 0.3469], ["P", "2i", 0.3227, 0.6385, 0.7684], ["O", "2i", 0.1108, 0.6597, 0.8818], ["O", "2i", 0.1587, 0.954, 0.2768], ["O", "2i", 0.2661, 0.7879, 0.6122], ["O", "2i", 0.3109, 0.3387, 0.6631], ["O", "2i", 0.3675, 0.244, 0.0669]], "relaxed_in": "r²SCAN+U (U = 1 eV on Cr)", "starting_structure": "a calculated one from the Materials Project"}, "ground_state": {"method": "r²SCAN+U", "program": "dft", "energy_above_hull_meV_per_atom": 0, "magnetic_order": "ferromagnetic", "kind_of_order_is_decided_in_this_method": false}, "notes_on_the_results": {"notes": ["Every transition is moved up by 1.56 eV, which makes the least direct gap 4.83 eV, as in HSE06. The band gap in HSE06 is 4.78 eV, and without phonons nothing is absorbed between the two.", "The transition across r²SCAN+U's least direct gap, at the zone-boundary point k = (0.5, −0.5, 0), is forbidden or nearly so: its Kane energy 2|p|²/m is under 0.01 eV. The first transition at that point whose mean Kane energy is 1 eV or more lies 2.30 eV higher.", "The polarisations' onsets lie close together: their spread, from where one reaches 1 per μm to where all do, is 0.07 eV.", "Up to 12 eV, the mean ε₂, smoothed by 0.1 eV, has peaks of 0.94 at 5.6 eV and 2.9 at 8.3 eV.", "The remaining notes are on the crystal's structure and ground state.", "The magnetic order is undecided, since the lowest states are too close to rank with confidence.", "The gap depends on the order: in r²SCAN+U and on the same k-points, another state, with opposed spins and no net moment, has a gap that is 0.27 eV wider."]}, "run_times": {"this_property": ["HSE06 single point with band energies (18 atoms, 45 k-points, bands at 10 k-points, spin-polarised): 34 s on 16 vCPUs (Intel Xeon).", "r²SCAN+U single point with independent-particle optics (18 atoms, 280 k-points, 109 bands, k·p interpolation between the k-points, spin-polarised): 64 s on 16 vCPUs (Intel Xeon).", "r²SCAN+U single point with independent-particle optics (18 atoms, 280 k-points, 1 k-point for the optics, 36 empty bands, spin-polarised): 62 s on 16 vCPUs (Intel Xeon).", "Together these used 43 vCPU-minutes."]}}